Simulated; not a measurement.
{"formula": "Na3PaSe4", "space_group": "Cmmm", "property": "Bader charges", "method": {"name": "r²SCAN+rVV10, with Bader's analysis of the density", "program": "our DFT code", "known_error": "In our tests on over 100 crystals, our DFT code's and VASP's mean charges of an element differed by 0.01 e in the median, and by about 0.3 e at most, in perchlorates, where our DFT code's match a calculation with all the electrons."}, "notes": ["A Bader charge is not an oxidation state: in a salt it's usually smaller, and in an alloy it also counts how the atoms share the space.", "Our own script averages the atoms' charges, and gives any maximum of the density on a bond between two like atoms of a non-metal or metalloid to those atoms.", "The values leave out spin–orbit coupling.", "The remaining notes are on the crystal's structure and ground state.", "Few compounds of Pa have been made, so a missing competing phase is likelier than usual.", "The gap in r²SCAN+rVV10 is typically 20 to 30% too narrow, by our tests.", "With spin–orbit coupling a gap in r²SCAN+rVV10 is usually too narrow, so it needn't be nearer the real one than the gap without."], "caution": "The crystal's structure or ground state is in some doubt; see the notes after the results.", "structure": {"cell": {"a": 8.341, "b": 11.581, "c": 4.211}, "sites": [["Na", "2a", 0, 0, 0], ["Na", "4f", 0.25, 0.25, 0.5], ["Pa", "2b", 0.5, 0, 0], ["Se", "4h", 0.2702, 0, 0.5], ["Se", "4i", 0, 0.2679, 0]], "relaxed_in": "r²SCAN+rVV10", "starting_structure": "a calculated one from the Open Quantum Materials Database"}, "values": {"mean_charges_e": {"Na": 0.86, "Pa": 2.18, "Se": -1.19}, "mean_basin_volumes_Å3": {"Na": 9.5, "Pa": 20.1, "Se": 38.7}}, "ground_state": {"method": "r²SCAN+rVV10", "program": "our DFT code", "energy_above_hull_meV_per_atom": 28, "magnetic_order": "none"}, "notes_on_the_results": {"notes": ["The remaining notes are on the crystal's structure and ground state.", "The crystal lies 28 meV per atom above another structure of this formula, one built by analogy with a form of Li₃PaSe₄, in space group P2/c."]}, "run_times": {"this_property": ["Our DFT code, r²SCAN+rVV10 single point with Bader charges (8 atoms, 224 k-points): 37 s on 4 vCPUs (Intel Xeon)."]}}